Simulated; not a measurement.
{"formula": "LaRhTiO6", "space_group": "C2", "property": "electric field gradients and quadrupole couplings", "method": {"name": "r²SCAN", "program": "dft", "known_error": "In our tests on 74 crystals, none a known magnet or with a U, 83 quadrupole couplings lay typically 10% from the measured ones, but small ones can be far off, and in four salts with nearly degenerate d orbitals Fe's Mössbauer splittings were mostly 1.6 to 3 times too large."}, "notes": ["The gradients are for atoms at rest. Vzz is the tensor's principal value of largest size. A coupling is the size of eQVzz/h, for the isotope's tabulated quadrupole moment Q (Stone, IAEA, INDC(NDS)-0833, 2021). A site's number counts its element's sites in the structure's order.", "The gradients are those of the magnetic state, whose order, uneven filling of the orbitals or slight distortion can give a site a gradient or an asymmetry that the structure's symmetry forbids. Where it makes a site's atoms differ, the largest is given. An NQR line leaves out the hyperfine field of that order, which would split it.", "The remaining notes are on the crystal's structure and ground state.", "r²SCAN can choose the wrong magnetic order, or give one to a crystal that really has none."], "caution": "Some of these results are doubtful; see the notes after them.", "values": {"sites": {"La1": {"Vzz_1e21_V_per_m2": 2.17, "asymmetry": 0.96, "Vzz_axis": "at 76° to its shortest bond (to O)", "isotope": "139La", "quadrupole_coupling_size_MHz": 10.8, "highest_NQR_line_MHz": 2.08}, "La2": {"Vzz_1e21_V_per_m2": -6.28, "asymmetry": 0.36, "Vzz_axis": "at 13° to its shortest bond (to O)", "isotope": "139La", "quadrupole_coupling_size_MHz": 31.3, "highest_NQR_line_MHz": 6.61}, "Rh": {"Vzz_1e21_V_per_m2": 9.11, "asymmetry": 0.09}, "Ti": {"Vzz_1e21_V_per_m2": 3.96, "asymmetry": 0.53, "isotope": "49Ti", "quadrupole_coupling_size_MHz": 23.7, "highest_NQR_line_MHz": 4.93}, "O1": {"Vzz_1e21_V_per_m2": 9.28, "asymmetry": 0.24, "isotope": "17O", "quadrupole_coupling_size_MHz": 5.75, "highest_NQR_line_MHz": 1.7}, "O2": {"Vzz_1e21_V_per_m2": 5.49, "asymmetry": 0.33, "isotope": "17O", "quadrupole_coupling_size_MHz": 3.4, "highest_NQR_line_MHz": 0.999}, "O3": {"Vzz_1e21_V_per_m2": 7.59, "asymmetry": 0.27, "isotope": "17O", "quadrupole_coupling_size_MHz": 4.7, "highest_NQR_line_MHz": 1.39}, "O4": {"Vzz_1e21_V_per_m2": 7.41, "asymmetry": 0.24, "isotope": "17O", "quadrupole_coupling_size_MHz": 4.59, "highest_NQR_line_MHz": 1.36}, "O5": {"Vzz_1e21_V_per_m2": 7.6, "asymmetry": 0.35, "isotope": "17O", "quadrupole_coupling_size_MHz": 4.7, "highest_NQR_line_MHz": 1.38}, "O6": {"Vzz_1e21_V_per_m2": 4.84, "asymmetry": 0.88, "isotope": "17O", "quadrupole_coupling_size_MHz": 2.99, "highest_NQR_line_MHz": 0.808}}}, "structure": {"cell": {"a": 11.25, "b": 8.708, "c": 5.234, "beta": 114.89}, "sites": [["La", "2a", 0, 0, 0], ["La", "2b", 0, 0.4039, 0.5], ["Rh", "4c", 0.2465, 0.7822, 0.7167], ["Ti", "4c", 0.2255, 0.6261, 0.1942], ["O", "4c", 0.1379, 0.2376, 0.8919], ["O", "4c", 0.143, 0.157, 0.3978], ["O", "4c", 0.1429, 0.462, 0.2809], ["O", "4c", 0.1442, 0.7879, 0.2871], ["O", "4c", 0.1448, 0.6166, 0.7904], ["O", "4c", 0.1483, 0.9359, 0.7801]], "relaxed_in": "r²SCAN", "starting_structure": "a calculated one from the Alexandria database"}, "ground_state": {"method": "r²SCAN", "program": "dft", "energy_above_hull_meV_per_atom": 92, "magnetic_order": "ferromagnetic", "kind_of_order_is_decided_in_this_method": false}, "notes_on_the_results": {"notes": ["Where the asymmetry is near 1, Vzz's sign and axis say little.", "The remaining notes are on the crystal's structure and ground state.", "The crystal's relaxation began in space group P312 with 9 atoms in the primitive cell, and didn't keep that symmetry.", "The magnetic order is undecided, since an order that lay near or below parallel spins in rougher runs has no final run on this structure.", "Without a U, the gap in r²SCAN of a compound with moments on an open d shell can be several times too narrow.", "The ground state leaves out spin–orbit coupling, which is strong on Rh, and can change or remove the moments, and with them the order and any gap."]}, "run_times": {"this_property": ["r²SCAN single point with electric field gradients (36 atoms, 384 k-points, spin-polarised): 5.3 min on 16 vCPUs (AMD EPYC)."]}}